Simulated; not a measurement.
{"formula": "Sn2O3", "space_group": "C2/m", "property": "spin–orbit splittings at the band edges", "method": {"name": "r²SCAN with spin–orbit coupling", "program": "dft", "known_error": "In our tests on 11 semiconductors with no atom heavier than tellurium, r²SCAN's split-off energies were typically 5% under the measured ones (in Carrier and Wei, arXiv:cond-mat/0403409), while its gaps are usually too narrow, and its spin splittings have had only one test against measurement (Sakano et al., arXiv:1205.3005)."}, "notes": ["The bands, and so the gap, were made self-consistent with spin–orbit coupling, with no atom moved.", "The crystal has an inversion, which with time reversal keeps every level twofold, so no band's spins are split.", "Coordinates of k are in the reciprocal axes of the conventional cell.", "The remaining notes are on the crystal's structure and ground state.", "The gap in r²SCAN+rVV10 is typically 20 to 30% too narrow, by our tests."], "caution": "The crystal's structure or ground state is in some doubt; see the notes after the results.", "values": {"r²SCAN_gap_without_the_coupling_eV": 1.55, "r²SCAN_gap_with_the_coupling_eV": 1.54, "valence_top_at": "near k = (0.92, 0.39, −0.5)", "conduction_bottom_at": "near k = (0.63, 0, −0.46)", "valence_spin_splitting_meV": 0, "valence_spin_splitting_coefficient_α_eV_Å": 0, "conduction_spin_splitting_meV": 0, "conduction_spin_splitting_coefficient_α_eV_Å": 0}, "structure": {"cell": {"a": 14.534, "b": 3.213, "c": 7.874, "beta": 121.63}, "sites": [["Sn", "4i", 0.1198, 0, 0.359], ["Sn", "4i", 0.3504, 0, 0.1784], ["O", "4i", 0.1342, 0, 0.6418], ["O", "4i", 0.1802, 0, 0.0165], ["O", "4i", 0.4898, 0, 0.7292]], "relaxed_in": "r²SCAN+rVV10", "starting_structure": "a calculated one from the Alexandria database"}, "ground_state": {"method": "r²SCAN+rVV10", "program": "dft", "energy_above_hull_meV_per_atom": 122, "magnetic_order": "none"}, "notes_on_the_results": {"notes": ["Without the coupling, neither edge is a threefold level that lies clear of the other bands, so no split-off energy is given.", "The remaining notes are on the crystal's structure and ground state.", "Another structure of this formula, one from OQMD in space group R-3, lies 37 meV per atom below the crystal."]}, "run_times": {"this_property": ["r²SCAN single point, 2 runs (10 atoms): 8 s (81 k-points) and 11 s (225 k-points) on 4 vCPUs (AMD EPYC).", "r²SCAN single point with band energies (10 atoms, 81 k-points, bands at 132 k-points): 6 s on 16 vCPUs (AMD EPYC).", "r²SCAN single point with band energies, 2 runs (10 atoms, 81 k-points): 8 s (bands at 15 k-points) and 11 s (bands at 34 k-points) on 4 vCPUs (AMD EPYC).", "r²SCAN+SOC single point with band energies (10 atoms, 81 k-points, with a search for the band edges over many further k-points): 9 s on 16 vCPUs (AMD EPYC).", "Together these used 6.5 vCPU-minutes."]}}